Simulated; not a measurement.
{"formula": "SrLaNi2Sb2", "space_group": "P-3m1", "property": "relaxed structure and formation energy", "method": {"name": "r²SCAN", "program": "dft", "known_error": "On compounds other than oxides and halides in our tests, it missed measured formation enthalpies by 0.06 eV per atom and volumes by 1.6% on average. Its competing phases and elements may have used one too. Put on one zero, their energies agreed within 0.13 meV per atom in nine of ten, but about one magnetic run in fifty ended in another state."}, "notes": ["A learned potential took the relaxation's first steps, and DFT finished it. No distortion of lower symmetry was looked for, except any that an order of spins or orbitals brings, so the crystal may be unstable against one.", "The values with spin–orbit coupling rest on a further run, with no atom moved. All the others leave it out.", "The hull is built from a list of measured and predicted phases of these elements, in the same method. Most of those were relaxed by a learned potential and then loosely by DFT, which in a few left the potential's cell as it was.", "In our tests the cohesive energies of 22 transition metals missed by 0.4 eV per atom on average, and a compound carries its elements' errors in proportion.", "The states at the Fermi level are averaged over about 0.1 eV.", "Our list of phases has no other structure of this formula, so none was compared."], "structure": {"cell": {"a": 4.359, "c": 8.977}, "sites": [["Sr", "1a", 0, 0, 0], ["La", "1b", 0, 0, 0.5], ["Ni", "2d", "1/3", "2/3", 0.2713], ["Sb", "2d", "1/3", "2/3", 0.7462]], "relaxed_in": "r²SCAN", "before_relaxation": {"source": "a calculated one from the Alexandria database", "space_group": "P-3m1", "cell": {"a": 4.39, "c": 8.943}, "sites": [["Sr", "1a", 0, 0, 0], ["La", "1b", 0, 0, 0.5], ["Ni", "2d", "1/3", "2/3", 0.2715], ["Sb", "2d", "1/3", "2/3", 0.7446]]}}, "values": {"formation_energy_eV_per_atom": -0.862, "energy_above_hull_meV_per_atom": 46, "cohesive_energy_eV_per_atom": 4.22, "band_gap_eV": 0.0, "states_at_fermi_level_per_eV_per_atom": 0.32, "unenhanced_sommerfeld_coefficient_mJ_per_K2_per_mol_of_atoms": 0.76, "density_g_per_cm3": 6.6, "volume_Å3_per_atom": 24.62, "magnetic_order": "none", "formation_energy_with_spin_orbit_eV_per_atom": -0.862, "band_gap_with_spin_orbit_eV": 0.0, "states_at_fermi_level_with_spin_orbit_per_eV_per_atom": 0.33, "dimensions_of_bonding": 3, "is_polar": false, "nearest_neighbours_Å": {"Ni–Sb": 2.52, "La–Ni": 3.25, "Sr–Sb": 3.39}, "neighbours": {"Sr": "6 Sb at 3.39 Å and 6 Ni at 3.50 Å", "La": "6 Ni at 3.25 Å and 6 Sb at 3.35 Å", "Ni": "3 Sb at 2.52 Å, 3 La at 3.25 Å and 3 Sr at 3.50 Å", "Sb": "3 Ni at 2.52 Å, 3 La at 3.35 Å and 3 Sr at 3.39 Å"}, "lowest_mixture_of_other_formulas": [{"formula": "Sr5Sb4", "space_group": "Cmce", "share_of_atoms": 0.3, "formation_energy_eV_per_atom": -1.251, "structure_is_by_analogy": true}, {"formula": "LaSb", "space_group": "Fm-3m", "share_of_atoms": 0.267, "formation_energy_eV_per_atom": -1.534, "structure_is_from": "the Materials Project"}, {"formula": "Ni", "share_of_atoms": 0.267}, {"formula": "LaNi2Sb2", "space_group": "P4/nmm", "share_of_atoms": 0.167, "formation_energy_eV_per_atom": -0.742, "structure_is_by_analogy": true}], "energy_above_that_mixture_meV_per_atom": 46}, "notes_on_the_results": {"notes": ["The formation energy is relative to fcc Sr (ferromagnetic in r²SCAN, unlike the real metal; the moments lower that metal by about 8 meV per Sr atom), double hcp La, ferromagnetic fcc Ni and rhombohedral Sb.", "No lower state came from starting with parallel or opposed spins."]}, "run_times": {"relaxation_and_ground_state": ["The learned potential PET-OMat, first guess at the structure, which DFT may not use (6 atoms): 8 s on 4 vCPUs (Intel Xeon).", "r²SCAN single point, 10 runs: from 6 s (6 atoms, 243 k-points, light settings) to 22 s (6 atoms, 882 k-points) on 4 vCPUs (AMD EPYC), summing to 2.2 min.", "r²SCAN single point, 2 runs (12 atoms, 128 k-points, spin-polarised, light settings): 13 s each on 16 vCPUs (AMD EPYC).", "r²SCAN relaxation (6 atoms, 375 k-points, 5 steps): 18 s on 4 vCPUs (AMD EPYC).", "r²SCAN single point with band energies (6 atoms, 405 k-points, bands at 208 k-points): 28 s on 4 vCPUs (AMD EPYC).", "r²SCAN single point with density of states (6 atoms, 196 k-points, 1,568-point k-mesh for the density of states): 25 s on 4 vCPUs (AMD EPYC).", "r²SCAN+SOC single point with density of states (6 atoms, 196 k-points, 1,568-point k-mesh for the density of states): 20 s on 16 vCPUs (AMD EPYC).", "Together these used 26 vCPU-minutes."]}}